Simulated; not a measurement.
{"formula": "Ba2GeTe5", "space_group": "Cm", "property": "Bader charges", "method": {"name": "r²SCAN+rVV10, with Bader's analysis of the density", "program": "our DFT code", "known_error": "In our tests on over 100 crystals, our DFT code's and VASP's mean charges of an element differed by 0.01 e in the median, and by about 0.3 e at most, in perchlorates, where our DFT code's match a calculation with all the electrons."}, "notes": ["Sites are numbered by element in the order of the structure's list, and are given only where an element's atoms differ by 0.05 e or more.", "A Bader charge is not an oxidation state: in a salt it's usually smaller, and in an alloy it also counts how the atoms share the space.", "Our own script averages the atoms' charges, and gives any maximum of the density on a bond between two like atoms of a non-metal or metalloid to those atoms.", "The values leave out spin–orbit coupling."], "caution": "The crystal's structure or ground state is in some doubt; see the notes after the results.", "structure": {"cell": {"a": 8.946, "b": 11.41, "c": 7.585, "beta": 128.61}, "sites": [["Ba", "4b", 0, 0.2466, 0], ["Ge", "2a", 0.1248, 0, 0.6368], ["Te", "2a", 0.3028, 0, 0.0665], ["Te", "2a", 0.3904, 0, 0.5703], ["Te", "2a", 0.7367, 0, -0.0049], ["Te", "4b", 0.4813, 0.2909, 0.5161]], "relaxed_in": "r²SCAN+rVV10", "starting_structure": "a calculated one from the Alexandria database"}, "values": {"mean_charges_e": {"Ba": 1.44, "Ge": 0.31, "Te": -0.64}, "charges_of_unlike_sites_e": {"Te1": -0.8, "Te2": -0.26, "Te3": -0.67, "Te4": -0.73}, "mean_basin_volumes_Å3": {"Ba": 29.9, "Ge": 20.7, "Te": 43.9}}, "ground_state": {"method": "r²SCAN+rVV10", "program": "our DFT code", "energy_above_hull_meV_per_atom": 90, "magnetic_order": "none"}, "notes_on_the_results": {"notes": ["The remaining notes are on the crystal's structure and ground state.", "The crystal lies 90 meV per atom above another structure of this formula, one built by analogy with a form of Ba₂SnTe₅, in space group Pnma.", "In r²SCAN+rVV10, a gap as narrow as this crystal's is often half the real one, or less."]}, "run_times": {"this_property": ["Our DFT code, r²SCAN+rVV10 single point with Bader charges (8 atoms, 5×5×5 k-mesh): 45 s on 4 vCPUs (AMD EPYC)."]}}